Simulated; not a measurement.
{"series": "Loss of a proton from Cr(III) with 1 × catecholate, at a net charge of q", "what_changes": "the net charge q, by protons", "about": "These values are gathered from the members' own records, and the series may have further members that aren't given here. A pair of members is compared in the methods that have both. The methods disagree on it if two put it in opposite orders, each by more than any stated margin, and it's otherwise too close to tell if one is within that margin. Signs are counted likewise. A percentage is null where the mean size is within the margin. Agreement between methods doesn't show that they're right.", "quantities": [{"quantity": "pKa, with 12 outer waters", "methods_and_checks": ["Single points in def2-TZVPD and SMD water, with any CCSD(T) in a local approximation (DLPNO) and near its basis limit, on B3LYP-D4's structures and vibrations of the lowest forms that a learned potential proposed, at 25 °C. Any CCSD(T) has ωB97M-V's outer waters. All methods share their arrangements, which scatter by about 6 kJ/mol a solute, so small differences between members may be chance. Against 183 pKa values of complexes and oxoacids that were measured, or follow from measured constants, ωB97M-V's values with 12 outer waters were 1.6 powers of ten off on average (26% of their mean size), with a mean error of −0.3. The other methods' average misses were: PBE0-D3(BJ) 2.2, r²SCAN-D4 2.6, CCSD(T) 2.1 (on 81). Between like-charged cases that differ only in the ion or the ligand, the 1548 changes were off by 55% of their measured mean size, and 90% of the 1221 of a power of ten or more had the right sign. Within one oxidation state, the 563 changes were off by 80% of their measured mean size, and 85% of the 362 of a power of ten or more had the right sign. The check of ωB97M-V, whose marks were 2 powers of ten, 50% and 85%, was missed. "], "members": [{"member": "q = +2", "note": "[Cr(C₆H₅O₂)(H₂O)₄]²⁺ ⇌ [Cr(C₆H₄O₂)(H₂O)₄]⁺ + H⁺.", "ωB97M-V": 0.5, "PBE0-D3(BJ)": -0.5, "r²SCAN-D4": -1.6}, {"member": "q = +1", "note": "[Cr(C₆H₄O₂)(H₂O)₄]⁺ ⇌ [Cr(C₆H₄O₂)(OH)(H₂O)₃] + H⁺.", "ωB97M-V": 6.3, "PBE0-D3(BJ)": 5.6, "r²SCAN-D4": 4.8}], "agreement": {"margin": 0.5, "all methods": {"on_each_member's_sign": {"agree": 1, "disagree": 0, "too_close_to_tell": 1}, "on_each_pair's_order": {"agree": 1, "disagree": 0}}, "PBE0-D3(BJ) against ωB97M-V": {"on_each_member's_sign": {"agree": 1, "disagree": 0, "too_close_to_tell": 1}, "on_each_pair's_order": {"agree": 1, "disagree": 0}, "mean_difference": -0.85, "mean_absolute_difference_as_percent_of_the_mean_size": 25.0, "mean_absolute_difference_in_changes_between_members_as_percent_of_their_mean_size": 5.2}, "r²SCAN-D4 against ωB97M-V": {"on_each_member's_sign": {"agree": 1, "disagree": 0, "too_close_to_tell": 1}, "on_each_pair's_order": {"agree": 1, "disagree": 0}, "mean_difference": -1.8, "mean_absolute_difference_as_percent_of_the_mean_size": 52.9, "mean_absolute_difference_in_changes_between_members_as_percent_of_their_mean_size": 10.3}}}, {"quantity": "pKa, with no outer waters", "methods_and_checks": ["Single points in def2-TZVPD and SMD water, with any CCSD(T) in a local approximation (DLPNO) and near its basis limit, on B3LYP-D4's structures and vibrations of the lowest forms that a learned potential proposed, at 25 °C. Each species' form was chosen by ωB97M-V, allowing for outer waters, and so needn't be its lowest without them, or in another method. Against 184 pKa values of complexes and oxoacids that were measured, or follow from measured constants, ωB97M-V's values with no outer waters were 3.7 powers of ten off on average (61% of their mean size), with a mean error of −1.6. The other methods' average misses were: PBE0-D3(BJ) 3.7, r²SCAN-D4 3.6, LC-ωPBE-D3(BJ) 3.8, CCSD(T) 4.3 (on 98). Between like-charged cases that differ only in the ion or the ligand, the 1583 changes were off by 91% of their measured mean size, and 87% of the 1256 of a power of ten or more had the right sign. Within one oxidation state, the 564 changes were off by 118% of their measured mean size, and 85% of the 363 of a power of ten or more had the right sign. The check of ωB97M-V, whose marks were 2 powers of ten, 50% and 85%, was missed. "], "members": [{"member": "q = +2", "note": "[Cr(C₆H₅O₂)(H₂O)₄]²⁺ ⇌ [Cr(C₆H₄O₂)(H₂O)₄]⁺ + H⁺.", "ωB97M-V": -6.9, "PBE0-D3(BJ)": -5.0, "r²SCAN-D4": -7.0, "LC-ωPBE-D3(BJ)": -4.2}, {"member": "q = +1", "note": "[Cr(C₆H₄O₂)(H₂O)₄]⁺ ⇌ [Cr(C₆H₄O₂)(OH)(H₂O)₃] + H⁺.", "ωB97M-V": 3.4, "PBE0-D3(BJ)": 5.9, "r²SCAN-D4": 4.4, "LC-ωPBE-D3(BJ)": 6.2}], "agreement": {"margin": 0.5, "all methods": {"on_each_member's_sign": {"agree": 2, "disagree": 0}, "on_each_pair's_order": {"agree": 1, "disagree": 0}}, "PBE0-D3(BJ) against ωB97M-V": {"on_each_member's_sign": {"agree": 2, "disagree": 0}, "on_each_pair's_order": {"agree": 1, "disagree": 0}, "mean_difference": 2.2, "mean_absolute_difference_as_percent_of_the_mean_size": 42.7, "mean_absolute_difference_in_changes_between_members_as_percent_of_their_mean_size": 5.8}, "r²SCAN-D4 against ωB97M-V": {"on_each_member's_sign": {"agree": 2, "disagree": 0}, "on_each_pair's_order": {"agree": 1, "disagree": 0}, "mean_difference": 0.45, "mean_absolute_difference_as_percent_of_the_mean_size": 10.7, "mean_absolute_difference_in_changes_between_members_as_percent_of_their_mean_size": 10.7}, "LC-ωPBE-D3(BJ) against ωB97M-V": {"on_each_member's_sign": {"agree": 2, "disagree": 0}, "on_each_pair's_order": {"agree": 1, "disagree": 0}, "mean_difference": 2.75, "mean_absolute_difference_as_percent_of_the_mean_size": 53.4, "mean_absolute_difference_in_changes_between_members_as_percent_of_their_mean_size": 1.0}}}]}